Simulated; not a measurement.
{"formula": "Sc2CoCuC", "space_group": "P4/mmm", "property": "plasma frequency and Fermi velocity", "method": {"name": "r²SCAN", "program": "The DFT code and BoltzTraP2 26.3.1", "known_error": "In our tests on 28 metals, its plasma frequencies missed the measured ones by 13% in the median and were mostly too high, most of all in the magnets Fe and FeSn, at 1.7 and 2.6 times the measured."}, "notes": ["BoltzTraP2 interpolated the bands from 847 irreducible k-points. The sums over the Fermi surface are at 300 K, without spin–orbit coupling. The plasma frequency is Drude's, unscreened. All electrons are taken to have one mean free path λ, which isn't calculated. Correlations that make electrons heavier are left out.", "These are the figures of the magnetic order that is given, and can change much with that order.", "The remaining notes are on the crystal's structure and ground state.", "r²SCAN puts the magnetic metals Cr, Fe and Co too low in energy beside many of their compounds, so one that has been made can seem unstable, most of all where that element is among its competing phases."], "caution": "The crystal's structure or ground state is in some doubt; see the notes after the results.", "structure": {"cell": {"a": 4.539, "c": 3.552}, "sites": [["Sc", "2e", 0, 0.5, 0.5], ["Co", "1a", 0, 0, 0], ["Cu", "1c", 0.5, 0.5, 0], ["C", "1b", 0, 0, 0.5]], "relaxed_in": "r²SCAN", "starting_structure": "a calculated one from the Open Quantum Materials Database"}, "values": {"plasma_frequency_eV": 2.87, "rms_fermi_velocity_1e5_m_per_s": 4.05, "resistivity_times_mean_free_path_1e-16_ohm_m2": 25.7, "lowest_plasma_frequency_eV": 2.77, "highest_plasma_frequency_eV": 2.93, "resistivity_times_mean_free_path_along_best_axis_1e-16_ohm_m2": 25.0, "resistivity_times_mean_free_path_along_worst_axis_1e-16_ohm_m2": 27.1}, "ground_state": {"method": "r²SCAN", "program": "dft", "energy_above_hull_meV_per_atom": 55, "magnetic_order": "antiferromagnetic"}, "notes_on_the_results": {"notes": ["The plasma frequency is 2.93 eV in the ab plane and 2.77 along c, with a root mean square of 2.87. On their own k-mesh, these sums have 0.28 states per eV and atom at the Fermi level.", "The resistivity times λ is 25.0 × 10⁻¹⁶ Ω m² in the ab plane and 27.1 along c, with a harmonic mean of 25.7.", "The remaining notes are on the crystal's structure and ground state.", "DFT often gives a metal weak moments that the real one lacks, so this one's may not be real."]}, "run_times": {"this_property": ["r²SCAN single point with band energies, 8 runs (10 atoms, 648 k-points, spin-polarised): from 18 s (bands at 63 k-points) to 26 s (bands at 423 k-points) on 16 vCPUs (AMD EPYC), summing to 3.1 min.", "BoltzTraP2, band interpolation and Boltzmann transport, 4 runs (10 atoms, 14 bands): from 5 s (63 irreducible k-points) to 9 s (847 irreducible k-points) on 4 vCPUs (AMD EPYC), summing to 25 s.", "Together these used 52 vCPU-minutes."]}}